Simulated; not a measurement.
{"material": "HfO2 with Sr on 6.25% of the cation sites and compensating vacancies on 3.12% of the O sites, with the dopants filling adjacent cation planes in turn, normal to the polar phase's c axis, stress-free", "series": ["HfO2 with 2 Sr on cation sites and 2 anion vacancies, in a cell of 32 formula units, stress-free: the dopants' arrangement changes"], "method": "Plane-wave PAW DFT in our DFT code, with static nuclei, in a neutral periodic cell of 32 formula units, Hf30Sr2O62. Structures were searched with the learned potential PET-MAD, which also proposed the steps, and relaxed on r²SCAN+rVV10's forces at the k-point (¼, ¼, ¼). Values in r²SCAN, PBEsol and LDA are each relaxed again in that functional, on its own lattice, and HSE06's are single points on the r²SCAN+rVV10 structures. Energies, gaps and charges are taken on four k-points that include Γ, after a search for lower electronic states, which also tries spin in the main method, and in the others if the gap is narrow. A gap is between the last filled and the first empty level there, a defect's included. The smooth cutoff is centred at 570 eV, or 510 eV in HSE06. The cell's edges are free and its angles held, but for the monoclinic phase's own. The polar phase's long axis is a, its polar and spacer layers alternate along b, and its polar axis is c. Space groups are those of the pure oxides. Each phase was tested for a plateau by relaxing its atoms further, towards 0.001 eV/Å, and then its cell if they moved, and any fall of over 0.5 meV per formula unit was kept. Coordinations are Hoppe's effective ones, with their weighted bond lengths. PET-MAD tried each compensating vacancy or guest anion on each site in turn, separately in each stress-free phase. With several such vacancies that reaches only a few of their arrangements, so a phase's lowest one may lie several to tens of meV per formula unit under the one that is given. The search for the tetragonal phase leans against forms in which Hf and Zr lose their eighth bond, and of two searches for a sevenfold phase, one that keeps it whole is preferred to one that half collapses. Two cells' levels are lined up by the mean electrostatic potential at their O atoms. There is no vibrational, surface or interface energy.", "known_errors": ["The checks against measurements give mean differences, for r²SCAN+rVV10 unless another method is named. Our marks were set beforehand. A value's is in brackets, and changes between compositions or stresses have to be within 50% of their size, with 80% going the right way.", "The polar phase's lattice constants, against measured ones of HfO2 with Ce, Y or Zr and of ZrO2: 0.6% off on 16 values (mark 1%). This met our marks.", "The HSE06 gap, against a film of Hf0.5Zr0.5O2: 6% too high on 1 value (mark 10%). This met our marks.", "The tetragonal phase's energy over the monoclinic's at 0 K, against the heats of that change in hot HfO2 and ZrO2: 28% too high on 2 values (mark 30%); the change is 98% off. This missed our marks.", "Whether the dopants with which one lab found a high remanent polarisation (Y, La, Sr, Ba, Nd, Sm and Er) favour polar over monoclinic HfO2, at 6.25%, more than those with a low one (Al, Ga, In, Mg, Co and Ni): 42 of 42 pairs go the right way. This met our marks. The order within either group wasn't tested.", "Which way HfO2's phases move with more Y, Sr, Ba, Mg or Ce, against experiment: 5 of 6 go the right way. This met our marks. The wrong one is Mg's.", "Other dopants weren't checked, nor the effects of vacancies or strain.", "VASP's r²SCAN+rVV10 differs by 6% on 23 energies (of 36 meV per formula unit on average).", "In undoped crystals, on 33 energies (of 47 meV per formula unit on average), the differences from the RPA are 6% for r²SCAN+rVV10, 33% for r²SCAN, 13% for PBEsol, 35% for LDA and 50% for HSE06.", "A doped cell's stress-free phases are searched twice, the second time harder. So a lower form may remain.", "Another quasi-random arrangement of the dopants changed 84 energies between phases by 24% on average, and 28 meV per formula unit at most."], "doubts": ["Some of these results are doubtful; see the notes after them."], "energy_over_the_polar_phase_meV_per_formula_unit": {"monoclinic (P2₁/c)": {"r²SCAN+rVV10": -33.1, "r²SCAN": -47.9, "PBEsol": -48.0, "LDA": -39.2, "HSE06": -59.2, "methods_agree_on_the_sign": "yes"}, "antipolar orthorhombic (Pbca)": {"r²SCAN+rVV10": -10.4, "r²SCAN": -7.8, "PBEsol": -8.2, "LDA": -9.4, "HSE06": -5.8, "methods_agree_on_the_sign": "yes"}, "tetragonal (P4₂/nmc)": {"r²SCAN+rVV10": 10.1, "r²SCAN": 11.7, "PBEsol": 8.2, "LDA": 3.4, "HSE06": 7.2, "methods_agree_on_the_sign": "yes"}, "non-polar orthorhombic (Pbcn)": {"r²SCAN+rVV10": 85.2, "r²SCAN": 46.4, "PBEsol": 81.5, "HSE06": 29.1, "methods_agree_on_the_sign": "yes among these, but there is no value in LDA"}}, "lowest_of_these": {"r²SCAN+rVV10": "monoclinic", "r²SCAN": "monoclinic", "PBEsol": "monoclinic", "LDA": "monoclinic", "HSE06": "monoclinic"}, "changes": {"from": "HfO2 with Sr on 6.25% of the cation sites and compensating vacancies on 3.12% of the O sites, stress-free", "the polar phase's own energy, in meV per formula unit": {"r²SCAN+rVV10": -15.9, "r²SCAN": -15.9, "PBEsol": -14.9, "LDA": -15.5, "HSE06": -17.2, "methods_agree_on_the_sign": "yes"}, "the monoclinic (P2₁/c) phase's energy over the polar phase's, in meV per formula unit": {"r²SCAN+rVV10": -28.6, "r²SCAN": -25.0, "PBEsol": -25.5, "LDA": -30.3, "HSE06": -24.3, "methods_agree_on_the_sign": "yes"}, "the antipolar orthorhombic (Pbca) phase's energy over the polar phase's, in meV per formula unit": {"r²SCAN+rVV10": 15.0, "r²SCAN": 16.0, "PBEsol": 14.7, "LDA": 14.9, "HSE06": 17.6, "methods_agree_on_the_sign": "yes"}, "the tetragonal (P4₂/nmc) phase's energy over the polar phase's, in meV per formula unit": {"r²SCAN+rVV10": 24.0, "r²SCAN": 23.9, "PBEsol": 23.6, "LDA": 24.6, "HSE06": 25.5, "methods_agree_on_the_sign": "yes", "note": "In the other case the tetragonal cell has lost many of its eighth bonds."}, "the polar phase's gap, in eV": {"r²SCAN+rVV10": 0.25, "r²SCAN": 0.21, "PBEsol": 0.25, "LDA": 0.27, "HSE06": 0.27, "methods_agree_on_the_sign": "yes"}, "the polar phase's last filled and first empty levels, in eV": {"HSE06": [0.03, 0.3]}}, "phases": {"polar orthorhombic (Pca2₁)": {"search": "PET-MAD relaxed 235 starts, of which 194 kept this phase, and r²SCAN+rVV10 refined 7.", "r²SCAN+rVV10": {"a_b_c_A": [5.242, 5.036, 5.094], "volume_per_cation_site_A3": 33.62, "by_element": {"Sr": {"coordination": 6.3, "bond_A": 2.446, "bader_charge_e": 1.59}, "Hf": {"coordination": 6.6, "bond_A": 2.125, "bader_charge_e": 2.72}, "O": {"coordination": 3.3, "bond_A": 2.128, "bader_charge_e": -1.37}}, "mean_anion_shifts_from_fluorite_A": {"tetragonal_along_a": 0.328, "polar_along_c": 0.296, "antipolar_along_c": 0.295}, "rms_shift_from_the_pure_phase_A": 0.18}, "r²SCAN": {"a_b_c_A": [5.256, 5.052, 5.11]}, "PBEsol": {"a_b_c_A": [5.237, 5.038, 5.093]}, "LDA": {"a_b_c_A": [5.191, 4.996, 5.047]}, "gap_eV": {"r²SCAN+rVV10": 4.33, "r²SCAN": 4.36, "PBEsol": 3.85, "LDA": 3.82, "HSE06": 5.47}, "lowest_sites_found": [{"what": "anion vacancy", "bonded_sites": ["Hf", "Hf", "Sr"], "nearest_dopant_A": 2.0, "nearest_vacancy_A": 2.7}, {"what": "anion vacancy", "bonded_sites": ["Hf", "Sr", "Sr"], "nearest_dopant_A": 2.0, "nearest_vacancy_A": 2.7}]}, "monoclinic (P2₁/c)": {"search": "PET-MAD relaxed 171 starts, of which 169 kept this phase, and r²SCAN+rVV10 refined 2.", "r²SCAN+rVV10": {"a_b_c_A": [5.282, 5.14, 5.188], "angles_deg": [90.0, 90.0, 100.0], "volume_per_cation_site_A3": 34.68, "by_element": {"Sr": {"coordination": 4.8, "bond_A": 2.361, "bader_charge_e": 1.57}, "Hf": {"coordination": 6.7, "bond_A": 2.126, "bader_charge_e": 2.72}, "O": {"coordination": 3.4, "bond_A": 2.131, "bader_charge_e": -1.37}}}, "r²SCAN": {"a_b_c_A": [5.303, 5.158, 5.196], "angles_deg": [90.0, 90.0, 100.1]}, "PBEsol": {"a_b_c_A": [5.283, 5.142, 5.189], "angles_deg": [90.0, 90.0, 100.3]}, "LDA": {"a_b_c_A": [5.228, 5.095, 5.15], "angles_deg": [90.0, 90.0, 100.2]}, "gap_eV": {"r²SCAN+rVV10": 4.42, "r²SCAN": 4.48, "PBEsol": 3.94, "LDA": 3.89, "HSE06": 5.54}, "last_filled_and_first_empty_levels'_shifts_from_the_polar_phase_eV": {"HSE06": [0.06, 0.13]}, "lowest_sites_found": [{"what": "anion vacancy", "bonded_sites": ["Hf", "Sr", "Sr"], "nearest_dopant_A": 2.1, "nearest_vacancy_A": 2.6}, {"what": "anion vacancy", "bonded_sites": ["Hf", "Sr", "Sr"], "nearest_dopant_A": 2.1, "nearest_vacancy_A": 2.6}]}, "antipolar orthorhombic (Pbca)": {"search": "PET-MAD relaxed 171 starts, of which 170 kept this phase, and r²SCAN+rVV10 refined 14.", "r²SCAN+rVV10": {"a_b_c_A": [5.237, 5.012, 5.099], "volume_per_cation_site_A3": 33.46, "by_element": {"Sr": {"coordination": 6.3, "bond_A": 2.447, "bader_charge_e": 1.59}, "Hf": {"coordination": 6.6, "bond_A": 2.127, "bader_charge_e": 2.72}, "O": {"coordination": 3.3, "bond_A": 2.129, "bader_charge_e": -1.37}}}, "r²SCAN": {"a_b_c_A": [5.247, 5.03, 5.115]}, "PBEsol": {"a_b_c_A": [5.233, 5.014, 5.097]}, "LDA": {"a_b_c_A": [5.191, 4.97, 5.05]}, "gap_eV": {"r²SCAN+rVV10": 4.38, "r²SCAN": 4.45, "PBEsol": 3.91, "LDA": 3.84, "HSE06": 5.53}, "last_filled_and_first_empty_levels'_shifts_from_the_polar_phase_eV": {"HSE06": [-0.05, 0.01]}, "lowest_sites_found": [{"what": "anion vacancy", "bonded_sites": ["Hf", "Hf", "Sr"], "nearest_dopant_A": 2.0, "nearest_vacancy_A": 2.7}, {"what": "anion vacancy", "bonded_sites": ["Hf", "Sr", "Sr"], "nearest_dopant_A": 2.0, "nearest_vacancy_A": 2.7}]}, "tetragonal (P4₂/nmc)": {"search": "PET-MAD relaxed 235 starts, of which 190 kept this phase, and r²SCAN+rVV10 refined 18.", "r²SCAN+rVV10": {"a_b_c_A": [5.146, 5.095, 5.108], "volume_per_cation_site_A3": 33.48, "by_element": {"Sr": {"coordination": 7.6, "bond_A": 2.516, "bader_charge_e": 1.61}, "Hf": {"coordination": 6.6, "bond_A": 2.131, "bader_charge_e": 2.73}, "O": {"coordination": 3.3, "bond_A": 2.136, "bader_charge_e": -1.37}}, "rms_shift_from_the_pure_phase_A": 0.39, "share_of_Hf_and_Zr_with_eight_bonds_of_those_that_vacancies_allow": 0.27}, "r²SCAN": {"a_b_c_A": [5.167, 5.111, 5.121]}, "PBEsol": {"a_b_c_A": [5.142, 5.094, 5.106]}, "LDA": {"a_b_c_A": [5.091, 5.05, 5.062]}, "gap_eV": {"r²SCAN+rVV10": 4.61, "r²SCAN": 4.62, "PBEsol": 4.07, "LDA": 4.04, "HSE06": 5.78}, "last_filled_and_first_empty_levels'_shifts_from_the_polar_phase_eV": {"HSE06": [0.1, 0.41]}, "lowest_sites_found": [{"what": "anion vacancy", "bonded_sites": ["Hf", "Hf", "Hf", "Sr"], "nearest_dopant_A": 2.1, "nearest_vacancy_A": 5.7}, {"what": "anion vacancy", "bonded_sites": ["Hf", "Hf", "Hf", "Hf"], "nearest_dopant_A": 4.2, "nearest_vacancy_A": 5.7}]}, "non-polar orthorhombic (Pbcn)": {"search": "PET-MAD relaxed 307 starts, of which 142 kept this phase, and r²SCAN+rVV10 refined 4.", "r²SCAN+rVV10": {"a_b_c_A": [5.661, 4.942, 5.219], "volume_per_cation_site_A3": 36.5, "by_element": {"Sr": {"coordination": 5.6, "bond_A": 2.466, "bader_charge_e": 1.61}, "Hf": {"coordination": 5.7, "bond_A": 2.076, "bader_charge_e": 2.72}, "O": {"coordination": 2.8, "bond_A": 2.079, "bader_charge_e": -1.37}}}, "r²SCAN": {"a_b_c_A": [5.714, 4.935, 5.247]}, "PBEsol": {"a_b_c_A": [5.668, 4.943, 5.218]}, "gap_eV": {"r²SCAN+rVV10": 4.18, "r²SCAN": 4.17, "PBEsol": 3.69, "HSE06": 5.24}, "last_filled_and_first_empty_levels'_shifts_from_the_polar_phase_eV": {"HSE06": [-0.25, -0.48]}, "lowest_sites_found": [{"what": "anion vacancy", "bonded_sites": ["Hf", "Hf", "Sr"], "nearest_dopant_A": 2.0, "nearest_vacancy_A": 4.2}, {"what": "anion vacancy", "bonded_sites": ["Hf", "Sr", "Sr"], "nearest_dopant_A": 2.0, "nearest_vacancy_A": 4.2}]}}, "r²SCAN+rVV10_structure_of_the_polar_phase": {"cell_A": [[10.484, 0.0, 0.0], [0.0, 10.072, 0.0], [0.0, 0.0, 10.188]], "fractional_positions": {"Sr": "0.0060 0.9887 0.9943; 0.7482 0.7611 0.9990", "Hf": "0.0219 0.0072 0.5019; 0.9866 0.2388 0.2479; 0.9859 0.2436 0.7560; 0.0128 0.5130 0.0015; 0.0196 0.5055 0.5006; 0.9861 0.7373 0.2570; 0.9899 0.7307 0.7412; 0.2318 0.0105 0.2531; 0.2362 0.0095 0.7504; 0.2572 0.2432 0.0002; 0.2678 0.2397 0.5015; 0.2335 0.5084 0.2503; 0.2372 0.5067 0.7512; 0.2699 0.7395 0.0009; 0.2734 0.7419 0.5005; 0.4961 0.0137 0.0132; 0.5189 0.0086 0.5016; 0.4825 0.2443 0.2525; 0.4854 0.2412 0.7538; 0.5140 0.5053 0.9993; 0.5189 0.5058 0.4997; 0.4853 0.7386 0.2442; 0.4894 0.7399 0.7455; 0.7363 0.0140 0.2545; 0.7408 0.0228 0.7407; 0.7656 0.2430 0.0086; 0.7702 0.2465 0.4981; 0.7349 0.5098 0.2436; 0.7363 0.5084 0.7521; 0.7616 0.7328 0.4852", "O": "0.1334 0.1481 0.1305; 0.1201 0.1456 0.3766; 0.1341 0.1444 0.6231; 0.1252 0.1557 0.8681; 0.0683 0.4114 0.1830; 0.1861 0.4098 0.4337; 0.0667 0.4139 0.6830; 0.1853 0.4188 0.9320; 0.1361 0.6481 0.1257; 0.1199 0.6432 0.3796; 0.1402 0.6430 0.6256; 0.1128 0.6558 0.8784; 0.0798 0.9003 0.2049; 0.1902 0.9119 0.4397; 0.0691 0.9092 0.6866; 0.2058 0.9033 0.9204; 0.3758 0.1114 0.1310; 0.3695 0.1044 0.3799; 0.3888 0.1056 0.6298; 0.3642 0.1074 0.8795; 0.3183 0.3436 0.1817; 0.4341 0.3410 0.4305; 0.3191 0.3389 0.6821; 0.4321 0.3367 0.9295; 0.3810 0.6034 0.1239; 0.3704 0.6069 0.3725; 0.3877 0.6034 0.6235; 0.3638 0.6106 0.8731; 0.3324 0.8506 0.1683; 0.4397 0.8412 0.4242; 0.3286 0.8437 0.6747; 0.4655 0.8380 0.9262; 0.6238 0.1446 0.1236; 0.6176 0.1439 0.3755; 0.6339 0.1526 0.6233; 0.6131 0.1063 0.8765; 0.5709 0.4020 0.1750; 0.6845 0.4099 0.4247; 0.5678 0.4076 0.6753; 0.6791 0.3979 0.9213; 0.6212 0.6324 0.1287; 0.6194 0.6450 0.3722; 0.6402 0.6451 0.6213; 0.6073 0.6254 0.8642; 0.5843 0.9014 0.1645; 0.6880 0.9123 0.4355; 0.5885 0.9025 0.6768; 0.8709 0.1111 0.1336; 0.8717 0.1055 0.3801; 0.8856 0.1029 0.6260; 0.8524 0.1238 0.8705; 0.8207 0.3447 0.1791; 0.9371 0.3404 0.4290; 0.8214 0.3447 0.6729; 0.9362 0.3407 0.9351; 0.8866 0.6074 0.1278; 0.8678 0.6005 0.3738; 0.8812 0.6179 0.6189; 0.8787 0.5980 0.8667; 0.8316 0.8495 0.2055; 0.9347 0.8329 0.4576; 0.8400 0.8575 0.7939"}}, "notes_on_the_results": {"doubts": ["The cell that is listed as tetragonal is so only on average. It has distorted with the cell's own period, and only 27% of the Hf and Zr that could have eight bonds keep them. An undistorted tetragonal phase would lie higher.", "In LDA, the Pbcn phase relaxed to a structure nearer to the polar phase. It ended 0.18 Å rms from the pure polar phase, with 0 atoms over 0.7 Å from its sites, and 11% of the way to another variant of it."]}, "run_times": ["one phase's search with PET-MAD, and its r²SCAN+rVV10 relaxations in our DFT code, 10 runs (94 atoms): 538 to 5,860 s each on 8 vCPUs (AMD EPYC, AMD EPYC 9755, Intel Xeon, Intel Xeon 6975P-C).", "tighter r²SCAN+rVV10 relaxations of the phases in our DFT code, 5 runs (94 atoms): 67 to 118 s each on 8 vCPUs (AMD EPYC 9755).", "r²SCAN+rVV10 single points in our DFT code, with a search for lower electronic states and Bader charges (94 atoms): 2,132 s on 8 vCPUs (AMD EPYC 9755).", "the phases, bands and saddle relaxed again in r²SCAN, in our DFT code, with steps from PET-MAD (94 atoms): 4,835 s on 8 vCPUs (AMD EPYC 9755).", "tighter r²SCAN relaxations of the phases in our DFT code (94 atoms): 361 s on 8 vCPUs (AMD EPYC 9755).", "r²SCAN single points in our DFT code, with a search for lower electronic states (94 atoms): 1,196 s on 8 vCPUs (AMD EPYC 9755).", "the phases, bands and saddle relaxed again in PBEsol, in our DFT code, with steps from PET-MAD (94 atoms): 2,925 s on 8 vCPUs (AMD EPYC 9755).", "tighter PBEsol relaxations of the phases in our DFT code (94 atoms): 228 s on 8 vCPUs (AMD EPYC 9755).", "PBEsol single points in our DFT code, with a search for lower electronic states (94 atoms): 218 s on 8 vCPUs (AMD EPYC 9755).", "the phases, bands and saddle relaxed again in LDA, in our DFT code, with steps from PET-MAD (94 atoms): 2,305 s on 8 vCPUs (AMD EPYC 9755).", "tighter LDA relaxations of the phases in our DFT code (94 atoms): 270 s on 8 vCPUs (AMD EPYC 9755).", "LDA single points in our DFT code, with a search for lower electronic states (94 atoms): 205 s on 8 vCPUs (AMD EPYC 9755).", "HSE06 single points in our DFT code, with a search for lower electronic states (94 atoms): 72 s on one H100."]}